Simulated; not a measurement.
{"title": "The residual resistivity of amorphous Ti30Si45N25", "composition, at.%": {"Ti": 30.0, "Si": 45.0, "N": 25.0}, "series": ["The residual resistivity of amorphous Ti–Si–N with Ti:Si about 2:3", "The residual resistivity of amorphous Ti–Si–N with about 25 at.% N"], "method": "The Kubo–Greenwood formula, summed by our own script on the levels and velocities of plane-wave PAW DFT in VASP 6.6.1, in r²SCAN, PBEsol and LDA, all on structures that PBEsol relaxed at 520 eV on 2×2×2 k-points. Each method has one self-consistent run on each cell, on 8 other inequivalent k-points, at 400 eV, with a Gaussian smearing of 0.1 eV and the PBE PAW datasets N, Si and Ti_pv. The runs have no spin, and no moments were tried. A periodic cell conducts perfectly by itself, so each one's conductivity, as a mean over directions, was summed with an added scattering rate η of 0.1 to 0.5 eV (a Lorentzian's half width), and fitted to 1/(ρ + aη) + cη. The result is the cells' mean ρ, and the extrapolation is our own. The atoms are at rest, so it leaves out phonons, as well as grain boundaries, surfaces, spin–orbit coupling and localisation beyond the cell.", "structures found by": "Three glasses of 140 atoms in a cube were quenched on the learned potential PET-MAD-XS, which has no spin, with every mass set to 40 u. Each random packing was held at 4200 K for 4 ps, cooled to 1260 K at a fixed volume, in 20 ps, and then further at zero pressure. The learned potential PET-MAD relaxed its atoms, and PBEsol then relaxed those and its volume. That is a far faster quench than any real one, and a deposited film may be less dense, differently ordered, partly crystalline or of several phases.", "our tests": "We haven't tested the size of the glass's cell, or the speed of its quench.", "lab check": "This method missed its lab check on glasses. r²SCAN (or PBEsol, for one with moments) was off by a factor of 1.5 on average, where our limit for passing is 1.35, against the measured resistivities of 14 amorphous alloys of transition metals with Si, Al or N. It was too low for 12 of them, and sevenfold too low for the richest in Si. It also put two of Ti with Si in the wrong order, among three pairs that differ only in composition. All were of two elements, only one had N, and none had Cu, Ru, Rh, Ir, B, C, O or two transition metals.", "doubts": ["In our lab check, glasses with 65% of Si or more came out too low, by up to sevenfold.", "Some of these results are doubtful; see the notes after them."], "results": {"r²SCAN": {"the residual resistivity, in µΩ·cm": 225, "the same from each cell alone, µΩ·cm": [204, 225, 245], "the same from η of 0.2 to 0.6 eV, µΩ·cm": 224, "states at the Fermi level, per eV and atom": 0.41}, "PBEsol": {"the residual resistivity, in µΩ·cm": 209, "the same from each cell alone, µΩ·cm": [190, 211, 225], "the same from η of 0.2 to 0.6 eV, µΩ·cm": 207, "states at the Fermi level, per eV and atom": 0.45}, "LDA": {"the residual resistivity, in µΩ·cm": 209, "the same from each cell alone, µΩ·cm": [190, 211, 224], "the same from η of 0.2 to 0.6 eV, µΩ·cm": 208, "states at the Fermi level, per eV and atom": 0.46}}, "the methods' range, as % of their mean": 7, "each element's rough share of the states at the Fermi level within the atoms' spheres, in r²SCAN, %": {"Ti": 79, "Si": 15, "N": 6}, "the relaxed cells, in PBEsol": {"density, g/cm³": 3.75, "shortest and typical distance from an atom of the first element to the nearest of the second, Å": {"N–N": [2.51, 2.7], "N–Ti": [1.87, 1.99], "N–Si": [1.69, 1.8], "Ti–Ti": [2.66, 2.86], "Ti–Si": [2.4, 2.59], "Si–Si": [2.3, 2.39]}}, "the first cell": {"vectors, Å": [[12.325, 0.0, 0.0], [0.0, 12.325, 0.0], [0.0, 0.0, 12.325]], "atoms, Å": [["N", 10.32, 11.31, 9.64], ["N", 12.29, 0.91, 9.69], ["N", 2.29, 11.22, 4.22], ["N", 5.41, 6.54, 8.03], ["N", 3.23, 5.09, 10.81], ["N", 4.51, 12.08, 2.48], ["N", 8.16, 3.83, 4.64], ["N", 3.24, 2.17, 3.87], ["N", 7.7, 6.19, 5.77], ["N", 8.36, 9.48, 10.11], ["N", 0.86, 7.47, 9.85], ["N", 2.66, 7.58, 12.06], ["N", 6.66, 11.35, 11.34], ["N", 11.52, 11.03, 12.13], ["N", 2.7, 5.74, 8.28], ["N", 6.04, 1.07, 4.6], ["N", 4.11, 8.16, 9.56], ["N", 8.96, 8.14, 7.61], ["N", 1.82, 0.63, 1.66], ["N", 10.71, 8.14, 9.89], ["N", 7.44, 11.76, 1.76], ["N", 3.55, 9.93, 0.92], ["N", 0.87, 10.26, 1.86], ["N", 10.28, 6.25, 5.78], ["N", 9.62, 1.31, 4.42], ["N", 7.88, 2.12, 2.75], ["N", 4.3, 0.22, 6.49], ["N", 5.37, 2.63, 2.14], ["N", 8.68, 0.91, 10.55], ["N", 11.93, 1.52, 0.11], ["N", 9.2, 9.41, 0.44], ["N", 2.87, 3.65, 1.24], ["N", 1.74, 2.8, 10.96], ["N", 9.54, 0.75, 0.64], ["N", 6.08, 8.25, 11.13], ["Si", 10.71, 1.93, 1.31], ["Si", 5.38, 7.61, 3.71], ["Si", 12.08, 5.05, 12.29], ["Si", 9.76, 6.06, 11.34], ["Si", 11.81, 6.88, 1.74], ["Si", 5.03, 1.75, 10.22], ["Si", 10.2, 2.97, 7.72], ["Si", 11.98, 1.44, 7.96], ["Si", 6.54, 2.79, 6.98], ["Si", 8.81, 10.5, 4.95], ["Si", 0.54, 10.02, 11.46], ["Si", 8.49, 2.06, 9.25], ["Si", 9.44, 7.67, 0.83], ["Si", 6.47, 10.85, 7.95], ["Si", 1.43, 0.06, 5.21], ["Si", 5.22, 0.77, 7.95], ["Si", 5.9, 7.52, 9.48], ["Si", 9.65, 5.74, 2.55], ["Si", 1.57, 5.04, 4.31], ["Si", 11.03, 9.49, 5.55], ["Si", 1.66, 2.44, 4.62], ["Si", 10.65, 10.99, 3.22], ["Si", 3.59, 6.48, 5.12], ["Si", 11.75, 4.53, 8.94], ["Si", 7.87, 7.65, 2.85], ["Si", 3.54, 0.48, 11.77], ["Si", 5.65, 2.04, 0.29], ["Si", 5.19, 4.44, 5.38], ["Si", 8.99, 5.23, 8.98], ["Si", 11.87, 11.64, 6.48], ["Si", 1.68, 2.4, 7.24], ["Si", 6.5, 3.4, 9.23], ["Si", 2.4, 11.07, 10.33], ["Si", 12.24, 3.36, 3.08], ["Si", 2.68, 12.27, 7.24], ["Si", 11.61, 7.27, 6.34], ["Si", 6.93, 3.48, 2.14], ["Si", 11.18, 3.19, 5.46], ["Si", 9.91, 3.66, 10.49], ["Si", 7.02, 5.49, 10.43], ["Si", 0.85, 7.5, 3.73], ["Si", 6.81, 9.22, 5.0], ["Si", 5.99, 8.99, 1.76], ["Si", 3.35, 9.86, 4.63], ["Si", 5.76, 4.5, 12.21], ["Si", 1.73, 8.36, 5.96], ["Si", 3.87, 2.82, 8.15], ["Si", 10.19, 7.23, 8.49], ["Si", 1.8, 10.06, 7.69], ["Si", 1.49, 4.71, 1.8], ["Si", 12.24, 8.84, 9.24], ["Si", 3.16, 6.81, 2.82], ["Si", 10.55, 8.39, 3.41], ["Si", 4.91, 9.4, 6.48], ["Si", 7.83, 0.56, 7.32], ["Si", 7.73, 8.86, 8.59], ["Si", 5.93, 7.11, 0.2], ["Si", 9.7, 0.19, 5.84], ["Si", 5.18, 10.64, 3.32], ["Si", 3.95, 9.79, 8.78], ["Si", 9.96, 4.1, 0.6], ["Si", 0.32, 4.69, 6.48], ["Si", 5.45, 5.71, 2.13], ["Ti", 7.22, 5.45, 3.95], ["Ti", 12.19, 2.59, 10.68], ["Ti", 2.67, 6.87, 10.23], ["Ti", 2.66, 11.25, 2.16], ["Ti", 8.32, 11.45, 9.71], ["Ti", 0.84, 6.55, 8.1], ["Ti", 3.83, 4.04, 3.13], ["Ti", 10.2, 9.77, 10.94], ["Ti", 7.85, 5.56, 0.89], ["Ti", 0.61, 10.06, 3.84], ["Ti", 3.66, 1.5, 1.94], ["Ti", 3.55, 3.25, 11.62], ["Ti", 7.79, 1.95, 4.9], ["Ti", 11.58, 1.03, 4.0], ["Ti", 8.93, 7.74, 5.61], ["Ti", 11.39, 5.66, 4.2], ["Ti", 12.02, 7.46, 11.46], ["Ti", 11.33, 9.49, 1.23], ["Ti", 5.92, 11.65, 5.57], ["Ti", 10.57, 0.34, 11.2], ["Ti", 2.22, 1.2, 9.66], ["Ti", 2.03, 8.67, 1.26], ["Ti", 9.04, 0.48, 2.5], ["Ti", 3.59, 7.41, 7.6], ["Ti", 5.99, 6.89, 6.23], ["Ti", 4.17, 8.87, 11.7], ["Ti", 7.36, 9.58, 11.78], ["Ti", 1.42, 2.23, 0.57], ["Ti", 0.06, 12.11, 1.35], ["Ti", 4.51, 1.93, 5.38], ["Ti", 12.2, 11.36, 9.03], ["Ti", 7.7, 0.47, 12.22], ["Ti", 3.47, 5.81, 0.42], ["Ti", 9.0, 4.8, 6.1], ["Ti", 5.15, 11.57, 10.1], ["Ti", 1.97, 4.13, 9.42], ["Ti", 8.44, 10.06, 2.21], ["Ti", 2.81, 4.54, 6.53], ["Ti", 6.26, 0.79, 2.69], ["Ti", 9.61, 3.24, 3.34], ["Ti", 5.27, 11.27, 0.71], ["Ti", 4.52, 5.1, 9.08]]}, "notes_on_the_results": {"doubts": ["Its Si atoms have on average 0.5 N within 2.2 Å. So fast a quench keeps much of the melt's chemical order, and a real film may have more such bonds, and another resistivity."]}, "run_times": ["melting and quenching, on the learned potential PET-MAD-XS, 3 runs (140 atoms): 763 to 800 s each on 4 vCPUs (Intel Xeon).", "relaxations with the learned potential PET-MAD, and not DFT, 3 runs (140 atoms): 23 to 35 s each on 4 vCPUs (AMD EPYC).", "PBEsol relaxation, in VASP, 10 runs (140 atoms): 543 to 3,641 s each on 32 vCPUs (AMD EPYC).", "r²SCAN single point with optical matrix elements, in VASP, 3 runs (140 atoms): 748 to 1,059 s each on 32 vCPUs (AMD EPYC).", "PBEsol single point with optical matrix elements, in VASP, 3 runs (140 atoms): 574 to 997 s each on 32 vCPUs (AMD EPYC, Intel Xeon).", "LDA single point with optical matrix elements, in VASP, 3 runs (140 atoms): 414 to 1,125 s each on 32 vCPUs (AMD EPYC, Intel Xeon)."]}